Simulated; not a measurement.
{"formula": "Sr2Mg6Ga3", "space_group": "P-62m", "property": "optical response and colour of a metal", "method": {"name": "r²SCAN", "program": "dft", "known_error": "In our tests on 21 metals, its reflectance near 633 nm missed the measured one by 4 percentage points in the median, but by 19 to 28 in copper, TiN and AuAl₂, and in an earlier test by 38 in VN."}, "notes": ["The spectrum is that of independent particles, without local fields or spin–orbit coupling. The free electrons' damping isn't calculated, but taken as 0.1 eV. The transitions between bands are smeared by 0.1 eV, and their lifetimes, which would smooth peaks and dips, are left out.", "A reflectance is a flat surface's at normal incidence, and the colour is that of its mirror reflection in daylight. They and ε are means over polarisations. The film is free-standing and has that mean ε, and the sunlight is AM1.5G. The sphere is far smaller than the wavelength, and a value for a range is a mean over photon energy. The dip is the lowest clear local minimum from 390 to 750 nm, and its place is only rough.", "The lowest plasmon is taken as the first energy at which ε₁ rises through zero with an ε₂ under 2, or under 5 if that zero is sharp. The strongest peak of energy loss can lie far higher. Over 8 eV ε₁ often grazes zero, so the plasmon can be many eV wide, and another zero could have counted. Its energy hasn't been tested against measurement."], "values": {"unscreened_plasma_energy_of_free_electrons_eV": 3.68, "least_unscreened_plasma_energy_over_polarisations_eV": 2.76, "polarisation_of_plasmon_and_onset": "along c", "lowest_plasmon_eV": 11.01, "interband_onset_eV": null, "reflectance_percent": {"450 nm": 58, "550 nm": 51, "633 nm": 58, "650 nm": 58}, "permittivity_at_633_nm": {"ε1": -6.1, "ε2": 14}, "dip_in_reflectance": {"wavelength_nm": 520, "reflectance_percent": 48}, "interband_ε2": {"0.5 eV": 95, "0.75 eV": 49, "1 eV": 30, "1.25 eV": 25, "1.5 eV": 21, "2 eV": 14, "3 eV": 11, "5 eV": 2.7}, "plasmonic_quality_−ε1/ε2_at_633_nm": 0.42, "colour_CIELAB": {"L*": 78, "a*": 8, "b*": -3, "C*": 9}, "sunlight_absorbed_by_an_opaque_piece_percent": 35, "daylight_through_a_10_nm_film_percent": 33, "width_of_hyperbolic_range_eV": 0.0, "absorption_of_a_small_sphere_in_water_um2_per_um3": {"400 to 700 nm": 20, "700 to 1350 nm": 5.7}, "mean_interband_ε2_from_800_to_2500_nm": 39}, "structure": {"cell": {"a": 8.435, "c": 4.611}, "sites": [["Sr", "2c", "1/3", "2/3", 0], ["Mg", "3f", 0.2079, 0, 0], ["Mg", "3g", 0.7098, 0, 0.5], ["Ga", "3g", 0.3769, 0, 0.5]], "relaxed_in": "r²SCAN", "starting_structure": "a calculated one from the Alexandria database"}, "ground_state": {"method": "r²SCAN", "program": "dft", "energy_above_hull_meV_per_atom": 71, "magnetic_order": "none"}, "notes_on_the_results": {"notes": ["The free electrons' plasma energy is 3.68 eV (2.8 across c and 5.0 along c). The plasmon is given for light polarised along c, where the crystal conducts best. That polarisation's ε₁ first rises through zero at 1.92 eV, but with an ε₂ of 12 that is too damped to count as a plasmon. The lowest zero that is sharp, or has little loss, is the plasmon at 11.01 eV.", "Up to 8 eV, the mean ε₂ of the transitions between bands has a local peak of 15 at 2.6 eV. For light polarised along c, the ε₂ of the transitions between bands is already over 1 at 0.3 eV, the lowest energy that is looked at, so no onset is given. A clear window, in which it stays under 1 just above the plasmon, is looked for only where the plasmon lies under 5 eV.", "At 633 nm, by axis, ε is −8.9 + 15i across c and −0.37 + 14i along c. Depending on the polarisation, it reflects 63% across c and 48% along c, a contrast of 15 points.", "Between 0.5 and 5 eV, a small sphere of it in water absorbs with its most prominent peak at 2.25 eV, where its cross-section for each volume is 22 μm² per μm³ and ε is −2.9 + 10i for the polarisation that absorbs most. By 5 eV that cross-section has risen further, to 200. The sphere's plasmon needs ε₁ near −3.5 and a small ε₂.", "From 0.3 eV, the lowest energy that is looked at, to 0.46 eV, ε₁ is negative for one polarisation and positive for another, and that is the widest of several such stretches. But to count as hyperbolic it has to be larger in size than ε₂ in both, and no such range is 0.05 eV wide. Within that stretch it comes nearest at 0.36 eV, where ε is 20 + 125i across c and −185 + 170i along c."]}, "run_times": {"this_property": ["r²SCAN single point with independent-particle optics (11 atoms, 250 k-points, 151 bands, k·p interpolation between the k-points): 77 s on 4 vCPUs (AMD EPYC)."]}}